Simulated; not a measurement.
{"series": "B as an interstitial at the grain boundaries of RuAl (CsCl type)", "what_changes": "the boundary", "about": "These values are gathered from the members' own records, and the series may have further members that aren't given here. A pair of members is compared in the methods that have both. The methods disagree on it if two put it in opposite orders, each by more than any stated margin, and it's otherwise too close to tell if one is within that margin. Signs are counted likewise. A percentage is null where the mean size is within the margin. Agreement between methods doesn't show that they're right.", "quantities": [{"quantity": "segregation energy, in eV: the guest's lowest form at the boundary less its lowest in the bulk, so negative where it's bound", "methods_and_checks": ["r²SCAN relaxations, from a learned potential's search, with the other methods as single points on those structures, scaled to their own lattices. They're at 0 K, with one guest in a small periodic cell. A guest is kept to its named sort of site, in the bulk too, though it may prefer another. In our tests on 6 cases in conducting compounds, twice the area moved the lowest segregation energy by 0.03 eV on average (3% of the mean size, and at most 0.05 eV), and the change in the work of separation by 0.02 eV on average (2% of the mean size, and at most 0.03 eV). Harder searches on other potentials found a form over 0.05 eV lower, in the bulk or at the boundary, in 1 of 20 random cases, and on the faces in 1 of 20. The wider cells were of NiAl, RuAl and TiN, the searches were in those, ZrN and TaN, and neither had a silicide or an antisite. An added guest in a conducting compound has many forms. Too few measurements could be compared to pass or fail our segregation energies in conducting compounds. Against the only one, a loosely measured free energy in NiAl, r²SCAN bound the guest too strongly, by 438% of the measured size."], "members": [{"member": "Σ3 (112)[1-10] symmetric tilt boundary", "note": "In r²SCAN, at the boundary, the cell without the guest is magnetic, which may be an artefact.", "r²SCAN": -1.34, "PBEsol": -1.36, "RPBE": -1.28}, {"member": "Σ5 (210)[001] symmetric tilt boundary", "r²SCAN": -1.2, "PBEsol": -1.34, "RPBE": -1.15}, {"member": "Σ5 (310)[001] symmetric tilt boundary", "r²SCAN": -1.36, "PBEsol": -1.39, "RPBE": -1.27}, {"member": "Σ7 (321)[-111] symmetric tilt boundary", "r²SCAN": -1.48, "PBEsol": -1.49, "RPBE": -1.31}, {"member": "Σ3 (111)[1-10] symmetric tilt boundary", "r²SCAN": -0.14, "PBEsol": -0.25, "RPBE": -0.11}, {"member": "Σ9 (221)[1-10] symmetric tilt boundary", "r²SCAN": -1.78, "PBEsol": -1.75, "RPBE": -1.57}], "agreement": {"margin": 0.05, "all methods": {"on_each_member's_sign": {"agree": 6, "disagree": 0}, "on_each_pair's_order": {"agree": 10, "disagree": 0, "too_close_to_tell": 5}}, "PBEsol against r²SCAN": {"on_each_member's_sign": {"agree": 6, "disagree": 0}, "on_each_pair's_order": {"agree": 12, "disagree": 0, "too_close_to_tell": 3}, "mean_difference": -0.0467, "mean_absolute_difference_as_percent_of_the_mean_size": 4.7, "mean_absolute_difference_in_changes_between_members_as_percent_of_their_mean_size": 12.8}, "RPBE against r²SCAN": {"on_each_member's_sign": {"agree": 6, "disagree": 0}, "on_each_pair's_order": {"agree": 12, "disagree": 0, "too_close_to_tell": 3}, "mean_difference": 0.102, "mean_absolute_difference_as_percent_of_the_mean_size": 8.4, "mean_absolute_difference_in_changes_between_members_as_percent_of_their_mean_size": 14.2}}}, {"quantity": "change in the ideal work of separation, in eV for each guest, when the boundary is parted into two free faces, with the guest in its lowest form on or just under either face", "methods_and_checks": ["r²SCAN relaxations, from a learned potential's search, with the other methods as single points on those structures, scaled to their own lattices. They're at 0 K, with one guest in a small periodic cell. A guest is kept to its named sort of site, in the bulk too, though it may prefer another. In our tests on 6 cases in conducting compounds, twice the area moved the lowest segregation energy by 0.03 eV on average (3% of the mean size, and at most 0.05 eV), and the change in the work of separation by 0.02 eV on average (2% of the mean size, and at most 0.03 eV). Harder searches on other potentials found a form over 0.05 eV lower, in the bulk or at the boundary, in 1 of 20 random cases, and on the faces in 1 of 20. The wider cells were of NiAl, RuAl and TiN, the searches were in those, ZrN and TaN, and neither had a silicide or an antisite. An added guest in a conducting compound has many forms. Too few measurements could be compared to pass or fail our changes to cohesion in conducting compounds. r²SCAN had the right sign for 0 of 2 guests that mechanical tests find to strengthen NiAl's boundaries, or for 2 of 2 with the guest left where the cut finds it. No other compound was checked."], "members": [{"member": "Σ3 (112)[1-10] symmetric tilt boundary", "note": "In r²SCAN, at the boundary, the cell without the guest is magnetic, which may be an artefact. In r²SCAN, on the faces, the cell without the guest is magnetic, which may be an artefact.", "r²SCAN": -0.42, "PBEsol": -0.47, "RPBE": -0.42}, {"member": "Σ5 (210)[001] symmetric tilt boundary", "note": "In r²SCAN, on the faces, the cell without the guest is magnetic, which may be an artefact.", "r²SCAN": -0.2, "PBEsol": -0.18, "RPBE": -0.21}, {"member": "Σ5 (310)[001] symmetric tilt boundary", "note": "In r²SCAN, PBEsol and RPBE, on the faces, the cell without the guest is magnetic, and the guest can change its moments.", "r²SCAN": 0.07, "PBEsol": 0.08, "RPBE": -0.04}, {"member": "Σ7 (321)[-111] symmetric tilt boundary", "note": "In r²SCAN, on the faces, the cell without the guest is magnetic, which may be an artefact.", "r²SCAN": -0.21, "PBEsol": -0.24, "RPBE": -0.27}, {"member": "Σ3 (111)[1-10] symmetric tilt boundary", "note": "Relaxed again without the guest, the host of the lowest form on the faces ends in another form, 0.12 eV below the clean parted cell in r²SCAN. The guest's energies there count from that host. If it takes that form only once the guest has gone, they're too high by as much. In r²SCAN and RPBE, on the faces, the cell without the guest is magnetic, which may be an artefact. So its faces are metastable, and the value of a guest that disturbs them is unsure by up to about 0.8 eV. ", "r²SCAN": -1.86, "PBEsol": -1.57, "RPBE": -1.59}, {"member": "Σ9 (221)[1-10] symmetric tilt boundary", "note": "In r²SCAN, PBEsol and RPBE, on the faces, the cell without the guest is magnetic, and the guest can change its moments. So its faces are metastable, and the value of a guest that disturbs them is unsure by up to about 0.4 eV."}]}]}